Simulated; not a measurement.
{"formula": "Ti3Zn", "space_group": "I4/mmm", "property": "Bader charges", "method": {"name": "r²SCAN, with Bader's analysis of the density", "program": "our DFT code", "known_error": "In our tests on over 100 crystals, our DFT code's and VASP's mean charges of an element differed by 0.01 e in the median, and by about 0.3 e at most, in perchlorates, where our DFT code's match a calculation with all the electrons."}, "notes": ["Sites are numbered by element in the order of the structure's list, and are given only where an element's atoms differ by 0.05 e or more.", "A Bader charge is not an oxidation state: in a salt it's usually smaller, and in an alloy it also counts how the atoms share the space.", "Our own script averages the atoms' charges, and gives any maximum of the density on a bond between two like atoms of a non-metal or metalloid to those atoms.", "Electrons between the atoms, as in an electride, count as an atom's unless the density has a maximum there."], "caution": "The crystal's structure or ground state is in some doubt; see the notes after the results.", "values": {"mean_charges_e": {"Ti": 0.49, "Zn": -1.46}, "charges_of_unlike_sites_e": {"Ti1": 0.4, "Ti2": 0.53}, "mean_basin_volumes_Å3": {"Ti": 14.6, "Zn": 21.0}}, "structure": {"cell": {"a": 3.928, "c": 8.397}, "sites": [["Ti", "2a", 0, 0, 0], ["Ti", "4d", 0, 0.5, 0.25], ["Zn", "2b", 0, 0, 0.5]], "relaxed_in": "r²SCAN", "starting_structure": "a calculated one from the Open Quantum Materials Database"}, "ground_state": {"method": "r²SCAN", "program": "our DFT code", "energy_above_hull_meV_per_atom": 28, "magnetic_order": "antiferromagnetic"}, "notes_on_the_results": {"notes": ["The remaining notes are on the crystal's structure and ground state.", "Another structure of this formula, one built by analogy with a form of Ti₃Hg, in space group Pm-3n, lies 18 meV per atom below the crystal.", "DFT often gives a metal weak moments that the real one lacks, so this one's may not be real.", "In its magnetic order, a distortion strains the crystal by up to 0.8% and shifts atoms by up to 0.01 Å, which is averaged out in the structure that is given."]}, "run_times": {"this_property": ["Our DFT code, r²SCAN single point with Bader charges (8 atoms, 1,600 k-points, spin-polarised): 57 s on 16 vCPUs (AMD EPYC)."]}}